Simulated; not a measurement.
{"material": "amorphous SiO₂/largely crystalline HfO₂ with an oxide layer of 50% Sc and 50% Tc", "family": "dipole layers between amorphous silica and largely crystalline hafnia", "design": {"dopant": "Sc", "codopant": "Tc", "share": 50}, "added_cations_1e14_per_cm2": {"Sc": 3.63, "Tc": 3.63}, "method": "Learned potentials made this structure. NEP89 quenched the two films, and PET-MAD relaxed them, and then, with every mass set to 25 u, melted the middle of the stack at 5000 K, held it at 3200 K for 4.5 ps, cooled it to 1400 K in 9 ps and then to 100 K, and relaxed it. r²SCAN at 500 eV (PAW, Γ point, dipole correction) then relaxed it for up to 12 steps, towards 0.12 eV/Å. Atoms tagged 0 stayed where the potentials put them, and those tagged 2 moved as one body. The undoped stacks' and crystalline oxides' values were calculated beforehand in the DFT code, with the same PAW files. A threshold shift is the vacuum step of a blank, which is the same stack with a layer of HfO₂, less this stack's. In trials with Tc alone, no chain of bonds joined the silica to the hafnia in 8 of 11 cells. The shift of such a cell is that of two separate faces with the oxide between them, and not of a bonded gate stack.", "check_against_measurements": "This method missed its check: for six elements, differences between mean shifts were 0.32 V off, where 0.25 was allowed and predicting no change gives 0.44. That supports a large change's direction, and not its size. The other quantities are unchecked. Measured with Sc alone, in other stacks: −0.05 V for a whole film of its oxide, with fixed charge taken out (Adachi et al., ECS Transactions 11(4), 157, 2007). No measured shift was compared for Tc.", "limits": "There is no silicon channel, gate metal or fixed charge, and the layer was put at the interface by hand. The potentials have no explicit long-range electrostatics. PET-MAD's energies favour large dipoles more than r²SCAN's do, so it probably exaggerates differences between layers. The slab's free faces can set its gap. The melt's height is fixed by an assumed volume for each oxide, which the added thickness mostly repeats.", "note": "This is one small glass. Its step scatters from glass to glass by 0.6 to 1.2 V, depending on the layer, so only the mean of many is a prediction. A state's shares are as the DFT code divides it among the atoms, and another division would give other shares.", "zero_of_the_shifts": "The blank only adds HfO₂ to HfO₂, which should shift nothing, yet its vacuum step lies 0.26 ± 0.05 V from that of the stack with no layer, for an unknown cause. So the zero of these shifts is unsure by about that much, and those from the blank were mostly more negative than the measured ones. This layer's mean shift is negative from the blank and positive from the stack with no layer, so the calculation doesn't show which way it moves a threshold.", "threshold_shift_of_all_cells_V": {"mean": -0.241, "standard_error": 0.084, "cells": 105, "mean_from_the_stack_with_no_layer": 0.039}, "r2SCAN": {"vacuum_step_hafnia_less_silica_eV": -2.63, "slab_gap_eV": 0.414, "highest_filled_state_shares": {"O": 0.96, "Si": 0.02, "Hf": 0.02, "Tc": 0.0, "Sc": 0.0}, "lowest_empty_state_shares": {"O": 0.47, "Si": 0.0, "Hf": 0.03, "Tc": 0.49, "Sc": 0.01}, "threshold_shift_V": 1.004, "largest_force_left_eV_per_angstrom": 0.068, "dopants": {"Sc": {"effective_coordination_number": 4.55, "oxygen_bond_angstrom": 2.059, "share_of_its_oxygens_on_Si": 0.17, "share_of_its_oxygens_on_Hf": 0.72}, "Tc": {"effective_coordination_number": 4.11, "oxygen_bond_angstrom": 1.741, "share_of_its_oxygens_on_Si": 0.06, "share_of_its_oxygens_on_Hf": 0.53}}, "Si_O_Si_bridges": 43, "oxygens_on_one_Si": 10, "O_O_bonds": 0}, "structure_from_the_learned_potentials": {"cell_angstrom": [10.5, 10.5, 31.0], "elements": "O Si O O O O O O O O O O O Si Si Si O O Si Si O O O O Si Si O Si Si O Si O Si O O O O Si O Si Si O O O Si O O O O O Si O O O O O O O Si O Si O Si O O Si Si Si Si O O O O Hf O O O Hf O O O Hf O O Hf O O Hf Hf O O Hf O O O O Hf O O O O Hf Hf O Hf O Hf Hf O Hf O O O Hf O O Hf O O Hf O O O Hf Hf O Hf O O O O Hf Hf O O Hf O O O O O Hf O O O Tc O Sc O O O Tc Sc O O O O O O O Sc Sc O O O O Tc O O O Tc O", "tags": "1001100011101111001100100000111001101100011111010110100111100001110011001211212221112211222111111221212222212112122211212211211122122112211122211111111111111111111111111111", "positions_angstrom": [[9.308, 10.383, 12.086], [8.002, 7.991, 6.28], [7.133, 3.147, 7.651], [8.071, 6.472, 9.677], [1.373, 6.471, 10.777], [8.863, 3.274, 5.743], [6.727, 7.056, 5.893], [1.797, 2.548, 8.73], [9.913, 4.514, 13.166], [8.298, 9.597, 21.734], [5.641, 5.749, 13.064], [3.029, 1.208, 6.816], [1.007, 9.056, 11.382], [9.329, 0.288, 13.669], [9.579, 3.123, 12.396], [5.79, 5.773, 14.678], [7.755, 9.486, 5.618], [6.931, 1.698, 5.394], [5.133, 4.94, 11.734], [5.664, 10.158, 12.205], [6.109, 5.636, 8.026], [7.339, 0.576, 7.754], [10.403, 2.904, 10.923], [2.779, 5.827, 8.632], [5.842, 5.8, 6.439], [6.678, 1.872, 8.521], [9.803, 2.257, 8.199], [6.895, 0.259, 6.196], [4.571, 8.86, 9.678], [10.404, 7.095, 12.779], [10.35, 5.908, 13.915], [10.271, 7.116, 8.411], [10.006, 3.238, 6.88], [2.548, 7.556, 12.896], [5.381, 3.339, 11.891], [5.298, 10.439, 6.198], [6.077, 5.384, 10.545], [6.722, 2.463, 11.546], [10.113, 4.796, 7.326], [2.876, 5.554, 7.032], [8.895, 7.682, 9.069], [7.058, 2.257, 9.985], [7.992, 3.259, 12.104], [4.829, 9.953, 10.835], [10.213, 9.865, 10.872], [1.344, 5.636, 14.473], [8.03, 8.326, 7.865], [3.649, 5.328, 11.205], [1.516, 6.285, 6.447], [9.144, 3.754, 16.411], [1.222, 7.572, 11.976], [4.183, 9.732, 8.364], [6.609, 0.965, 12.048], [0.881, 2.665, 6.231], [4.234, 6.1, 6.308], [9.239, 8.871, 10.061], [6.486, 8.813, 12.612], [3.424, 7.827, 10.107], [2.845, 6.316, 10.166], [3.01, 3.944, 6.838], [10.464, 6.344, 6.987], [6.355, 4.455, 5.624], [4.367, 0.51, 7.401], [9.556, 6.662, 15.113], [0.293, 0.554, 9.914], [6.486, 6.391, 9.403], [2.219, 2.569, 7.15], [7.271, 3.165, 6.038], [0.332, 2.118, 9.502], [5.845, 7.879, 9.423], [9.401, 7.14, 5.981], [5.075, 1.674, 8.304], [5.796, 9.05, 20.789], [9.152, 10.012, 25.178], [2.3, 6.692, 19.536], [5.794, 2.002, 19.264], [5.652, 8.548, 23.785], [6.276, 0.32, 18.182], [2.152, 0.771, 23.598], [2.153, 3.297, 23.786], [7.403, 0.806, 25.554], [2.869, 6.87, 14.702], [2.297, 9.191, 18.364], [9.974, 9.338, 17.439], [7.401, 7.43, 24.074], [3.901, 6.056, 25.546], [4.56, 10.09, 18.751], [3.666, 9.266, 16.633], [2.153, 10.014, 25.179], [3.903, 8.864, 25.606], [9.15, 0.766, 23.595], [5.788, 5.883, 21.392], [7.321, 7.269, 21.951], [2.956, 9.36, 21.068], [2.041, 1.67, 19.791], [7.522, 2.05, 21.942], [6.246, 9.215, 14.568], [3.903, 0.806, 25.549], [2.153, 8.547, 23.787], [1.926, 8.292, 15.838], [5.653, 6.023, 23.593], [2.029, 5.955, 21.506], [3.902, 2.181, 24.079], [9.152, 3.292, 23.79], [5.652, 4.765, 25.175], [7.399, 3.616, 25.604], [3.901, 7.432, 24.076], [0.684, 10.24, 18.573], [7.401, 8.864, 25.601], [0.642, 3.165, 20.209], [7.713, 4.955, 20.974], [0.404, 3.613, 25.604], [0.45, 7.197, 21.989], [5.653, 10.015, 25.178], [9.154, 8.543, 23.786], [0.4, 6.054, 25.554], [9.125, 0.945, 21.38], [6.953, 4.83, 17.747], [9.156, 6.016, 23.594], [2.148, 0.542, 21.513], [2.147, 6.02, 23.596], [3.903, 3.615, 25.604], [0.421, 2.025, 21.951], [9.145, 6.285, 21.44], [0.402, 7.426, 24.08], [4.366, 7.685, 17.675], [3.95, 8.361, 19.683], [8.694, 7.611, 19.919], [0.403, 8.863, 25.606], [7.402, 6.057, 25.546], [5.306, 4.06, 20.845], [2.152, 4.764, 25.178], [7.401, 2.179, 24.08], [3.414, 2.936, 17.799], [3.715, 1.778, 21.857], [0.403, 2.178, 24.078], [5.652, 3.298, 23.784], [4.351, 8.319, 15.031], [2.451, 4.133, 20.807], [2.391, 5.904, 16.933], [5.655, 0.772, 23.597], [9.152, 4.763, 25.178], [0.4, 0.804, 25.55], [0.229, 10.34, 20.527], [6.749, 4.373, 15.0], [2.304, 2.18, 16.72], [3.096, 0.778, 16.085], [10.388, 8.484, 15.666], [10.461, 6.647, 17.883], [3.876, 6.83, 21.738], [9.249, 2.479, 19.929], [7.482, 3.736, 16.5], [6.208, 7.064, 17.691], [5.665, 10.111, 16.402], [9.711, 1.91, 13.499], [0.825, 1.495, 17.422], [1.938, 3.201, 15.467], [4.326, 5.524, 15.249], [7.88, 0.126, 19.669], [6.986, 8.799, 18.423], [7.132, 3.11, 20.361], [3.986, 2.721, 20.144], [4.961, 10.455, 13.639], [10.488, 10.007, 14.468], [0.115, 5.099, 20.635], [7.954, 10.361, 14.463], [1.358, 5.808, 18.24], [0.98, 4.084, 18.287], [6.54, 6.993, 15.482], [6.99, 2.129, 16.861], [7.461, 8.876, 20.363], [5.57, 6.781, 19.639]]}, "structure_after_r2SCAN": {"cell_angstrom": [10.5, 10.5, 31.0], "elements": "O Si O O O O O O O O O O O Si Si Si O O Si Si O O O O Si Si O Si Si O Si O Si O O O O Si O Si Si O O O Si O O O O O Si O O O O O O O Si O Si O Si O O Si Si Si Si O O O O Hf O O O Hf O O O Hf O O Hf O O Hf Hf O O Hf O O O O Hf O O O O Hf Hf O Hf O Hf Hf O Hf O O O Hf O O Hf O O Hf O O O Hf Hf O Hf O O O O Hf Hf O O Hf O O O O O Hf O O O Tc O Sc O O O Tc Sc O O O O O O O Sc Sc O O O O Tc O O O Tc O", "tags": "1001100011101111001100100000111001101100011111010110100111100001110011001211212221112211222111111221212222212112122211212211211122122112211122211111111111111111111111111111", "positions_angstrom": [[9.341, 10.374, 12.073], [8.002, 7.991, 6.28], [7.133, 3.147, 7.651], [8.065, 6.482, 9.693], [1.354, 6.463, 10.798], [8.863, 3.274, 5.743], [6.727, 7.056, 5.893], [1.797, 2.548, 8.73], [9.904, 4.463, 13.061], [8.198, 8.982, 21.631], [5.526, 5.61, 13.094], [3.029, 1.208, 6.816], [1.027, 9.052, 11.42], [9.373, 0.231, 13.661], [9.556, 3.043, 12.36], [5.789, 5.483, 14.681], [7.755, 9.486, 5.618], [6.931, 1.698, 5.394], [5.093, 4.876, 11.678], [5.681, 10.082, 12.2], [6.109, 5.636, 8.026], [7.339, 0.576, 7.754], [10.373, 2.826, 10.912], [2.779, 5.827, 8.632], [5.842, 5.8, 6.439], [6.678, 1.872, 8.521], [9.803, 2.257, 8.199], [6.895, 0.259, 6.196], [4.555, 8.846, 9.667], [10.507, 7.114, 12.913], [10.44, 5.758, 13.868], [10.271, 7.116, 8.411], [10.006, 3.238, 6.88], [2.633, 7.504, 12.858], [5.35, 3.281, 11.82], [5.298, 10.439, 6.198], [6.074, 5.405, 10.567], [6.702, 2.404, 11.536], [10.113, 4.796, 7.326], [2.876, 5.554, 7.032], [8.895, 7.682, 9.069], [7.082, 2.185, 9.997], [7.957, 3.196, 12.132], [4.809, 9.912, 10.86], [10.244, 9.852, 10.856], [1.461, 5.394, 14.286], [8.03, 8.326, 7.865], [3.615, 5.286, 11.174], [1.516, 6.285, 6.447], [9.173, 3.496, 16.245], [1.269, 7.57, 11.991], [4.183, 9.732, 8.364], [6.57, 0.928, 12.096], [0.881, 2.665, 6.231], [4.234, 6.1, 6.308], [9.26, 8.851, 10.08], [6.543, 8.735, 12.542], [3.4, 7.821, 10.109], [2.821, 6.31, 10.153], [3.01, 3.944, 6.838], [10.464, 6.344, 6.987], [6.355, 4.455, 5.624], [4.367, 0.51, 7.401], [9.683, 6.414, 15.138], [0.324, 0.518, 9.883], [6.484, 6.392, 9.396], [2.219, 2.569, 7.15], [7.271, 3.165, 6.038], [0.339, 2.088, 9.475], [5.833, 7.874, 9.432], [9.401, 7.14, 5.981], [5.075, 1.674, 8.304], [5.659, 8.565, 20.748], [8.99, 9.409, 25.121], [2.187, 6.18, 19.472], [5.686, 1.572, 19.168], [5.49, 7.946, 23.728], [6.235, -0.09, 18.178], [1.99, 0.169, 23.541], [1.991, 2.694, 23.729], [7.241, 0.203, 25.497], [2.963, 6.628, 14.57], [2.257, 8.754, 18.299], [10.008, 9.027, 17.288], [7.239, 6.827, 24.017], [3.739, 5.454, 25.488], [4.513, 9.642, 18.697], [3.699, 8.916, 16.579], [1.991, 9.411, 25.122], [3.741, 8.262, 25.548], [8.988, 0.163, 23.538], [5.617, 5.345, 21.341], [7.152, 6.731, 21.888], [2.816, 8.822, 21.006], [1.88, 1.105, 19.711], [7.383, 1.462, 21.885], [6.314, 9.036, 14.499], [3.741, 0.203, 25.492], [1.991, 7.944, 23.73], [2.0, 8.009, 15.719], [5.491, 5.42, 23.536], [1.878, 5.398, 21.452], [3.74, 1.578, 24.022], [8.99, 2.689, 23.732], [5.49, 4.163, 25.118], [7.237, 3.013, 25.547], [3.739, 6.83, 24.019], [0.675, 9.841, 18.524], [7.239, 8.261, 25.544], [0.494, 2.631, 20.139], [7.548, 4.406, 20.975], [0.242, 3.01, 25.547], [0.297, 6.648, 21.928], [5.491, 9.412, 25.121], [8.992, 7.94, 23.729], [0.238, 5.451, 25.497], [8.991, 0.379, 21.31], [6.998, 4.472, 17.666], [8.994, 5.413, 23.536], [1.999, -0.006, 21.47], [1.985, 5.418, 23.538], [3.741, 3.013, 25.547], [0.275, 1.468, 21.879], [8.994, 5.721, 21.408], [0.24, 6.824, 24.022], [4.296, 7.271, 17.605], [3.848, 7.914, 19.602], [8.52, 6.987, 19.838], [0.241, 8.26, 25.549], [7.24, 5.454, 25.489], [5.147, 3.528, 20.802], [1.99, 4.162, 25.12], [7.239, 1.576, 24.023], [3.256, 2.537, 17.796], [3.556, 1.225, 21.784], [0.241, 1.575, 24.021], [5.49, 2.696, 23.727], [4.482, 8.019, 14.997], [2.309, 3.586, 20.732], [2.236, 5.544, 16.774], [5.493, 0.17, 23.54], [8.99, 4.161, 25.121], [0.238, 0.201, 25.493], [0.109, 9.785, 20.454], [6.702, 4.016, 14.929], [2.231, 1.791, 16.623], [3.072, 0.415, 16.004], [10.457, 8.312, 15.464], [10.366, 6.322, 17.834], [3.725, 6.261, 21.713], [9.107, 1.924, 19.864], [7.521, 3.41, 16.393], [6.106, 6.581, 17.598], [5.68, 9.835, 16.379], [9.677, 1.87, 13.522], [0.759, 1.14, 17.339], [1.888, 2.863, 15.407], [4.362, 5.247, 15.342], [7.769, -0.413, 19.647], [6.882, 8.324, 18.415], [6.999, 2.589, 20.347], [3.829, 2.203, 20.078], [5.011, 10.275, 13.677], [10.563, 9.976, 14.445], [-0.055, 4.472, 20.756], [8.014, 10.208, 14.447], [1.246, 5.43, 18.104], [0.812, 3.737, 18.279], [6.624, 6.613, 15.509], [7.1, 1.809, 16.824], [7.314, 8.273, 20.297], [5.49, 6.306, 19.596]]}, "run_times": ["melt and quench of 2 cells with the learned potential PET-MAD, 64 runs (172 atoms): 2,296 to 7,483 s each on 4 vCPUs (AMD EPYC, Intel Xeon).", "r²SCAN relaxation, 128 runs (172 atoms): 174 to 1,281 s each on 16 vCPUs (AMD EPYC, Intel Xeon).", "HSE06 single point, 4 runs (172 atoms): 741 to 2,002 s each on 16 vCPUs (AMD EPYC, Intel Xeon)."]}